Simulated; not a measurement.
{"material": "amorphous SiO₂/largely crystalline HfO₂ with an oxide layer of Dy, at 3.6×10¹⁴ cations/cm²", "family": "thinner and thicker dipole layers between amorphous silica and largely crystalline hafnia", "design": {"dopant": "Dy", "codopant": null, "share": 50, "cations": 4}, "added_cations_1e14_per_cm2": {"Dy": 3.63}, "method": "Learned potentials made this structure. NEP89 quenched the two films, and PET-MAD relaxed them, and then, with every mass set to 25 u, melted the middle of the stack at 5000 K, held it at 3200 K for 4.5 ps, cooled it to 1400 K in 9 ps and then to 100 K, and relaxed it. r²SCAN in our DFT code at 500 eV (PAW, Γ point, dipole correction) then relaxed it for up to 12 steps, towards 0.12 eV/Å. Atoms tagged 0 stayed where the potentials put them, and those tagged 2 moved as one body. The undoped stacks' and crystalline oxides' values were calculated beforehand in our DFT code, with the same PAW files. A threshold shift is the vacuum step of a blank, which is the same stack with a layer of HfO₂, less this stack's. The learned potential is poor for open 4f shells, so it melted Y in place of Dy, and only the DFT relaxation tells the two apart. There Dy is trivalent, with its 4f electrons held in the core, so their levels are left out of the gap. The blank's layer has as many cations as this one. What HSE06 adds to the blank is taken from a blank with eight. No cell was tested for whether bonds still join the silica to the hafnia.", "check_against_measurements": "At this dose the method failed its check. With La, Al and Y, mean shifts from the blank were 0.165 V off, where predicting no shift gives 0.166, though the three came out in the measured order. From the stack with no layer, which wasn't the check's zero, they were 0.05 V off. The measured values were interpolated or scaled from other doses, and the other elements and quantities are unchecked at this one. Measured with Dy alone, in other stacks: about −0.25 V from a 1 nm cap, of which an unknown share reached the interface (Van Elshocht et al., Journal of Vacuum Science and Technology B 27, 209, 2009).", "limits": "There is no silicon channel, gate metal or fixed charge, and the layer was put at the interface by hand. The potentials have no explicit long-range electrostatics. PET-MAD's energies favour large dipoles more than r²SCAN's do, so it probably exaggerates differences between layers. The slab's free faces can set its gap. The melt's height is fixed by an assumed volume for each oxide, which the added thickness mostly repeats.", "note": "This is one small glass. Its step scatters from glass to glass by 0.6 to 1.2 V, depending on the layer, so only the mean of many is a prediction. A state's shares are as our DFT code divides it among the atoms, and another division would give other shares.", "caution": "Some of these results are doubtful; see the notes after them.", "zero_of_the_shifts": "The blank only adds HfO₂ to HfO₂, which should shift nothing, yet its vacuum step lies 0.21 ± 0.05 V from that of the stack with no layer, for an unknown cause. So the zero of these shifts is unsure by about that much, and those from the blank were mostly more negative than the measured ones. This layer's mean shift is negative from the blank and positive from the stack with no layer, so the calculation doesn't show which way it moves a threshold.", "threshold_shift_of_all_cells_V": {"mean": -0.096, "standard_error": 0.072, "cells": 127, "mean_from_the_stack_with_no_layer": 0.116}, "r2SCAN": {"vacuum_step_hafnia_less_silica_eV": -0.686, "slab_gap_eV": 4.193, "highest_filled_state_shares": {"O": 0.95, "Si": 0.0, "Hf": 0.05, "Dy": 0.0}, "lowest_empty_state_shares": {"O": 0.54, "Si": 0.06, "Hf": 0.35, "Dy": 0.05}, "threshold_shift_V": -1.02, "largest_force_left_eV_per_angstrom": 0.117, "dopants": {"Dy": {"effective_coordination_number": 5.36, "oxygen_bond_angstrom": 2.286, "share_of_its_oxygens_on_Si": 0.29, "share_of_its_oxygens_on_Hf": 0.76}}, "Si_O_Si_bridges": 44, "oxygens_on_one_Si": 8, "O_O_bonds": 0}, "structure_from_the_learned_potentials": {"cell_angstrom": [10.5, 10.5, 28.0], "elements": "O O O O O Si Si O Si Si Si Si O O O O O O Si O O O Si O Si Si O Si Si O O O O O O Si O O O O Si O O O O Si Si Si O O O Si Si Si O O O O O O O Si O O O Si O O Si Si O O Hf Hf O Hf Hf O Hf O O O O O Hf O O O O Hf O O Hf Hf Hf Hf Hf O Hf O O Hf Hf O O O O O O O O Hf O O Hf O Hf O O O O O Hf O O Hf O O O O O Hf O O O O Hf O Hf O O O Hf O O Dy Dy O O O Dy O Dy O", "tags": "1110001010101101001111000100110001011100111010110101001111011100011100002121211222111211111221211111222121112222222222212111111221222111211212221111111111", "positions_angstrom": [[7.529, 0.71, 9.932], [1.222, 8.008, 9.615], [9.574, 9.122, 13.287], [3.056, 2.138, 5.327], [9.836, 2.84, 7.619], [6.588, 8.017, 8.576], [9.682, 5.116, 11.697], [6.633, 6.939, 7.372], [2.811, 8.285, 9.409], [5.746, 5.693, 6.884], [5.448, 3.234, 11.255], [9.728, 3.36, 6.065], [9.324, 9.546, 10.58], [3.077, 0.404, 12.168], [7.892, 8.933, 8.422], [9.863, 1.09, 12.089], [4.562, 0.267, 6.494], [6.863, 2.815, 7.559], [6.644, 6.16, 11.291], [1.511, 2.495, 12.12], [6.477, 2.217, 12.053], [6.643, 7.15, 10.008], [1.737, 2.535, 6.16], [1.404, 1.349, 7.236], [3.181, 6.99, 6.74], [0.789, 6.481, 9.883], [0.522, 5.616, 8.569], [4.098, 9.515, 7.361], [9.202, 10.11, 12.118], [4.646, 9.016, 13.311], [2.936, 9.624, 8.512], [5.341, 8.984, 8.25], [10.031, 4.957, 6.19], [9.803, 3.599, 11.188], [1.696, 6.51, 6.338], [0.183, 2.213, 11.271], [3.558, 8.534, 10.839], [1.847, 7.532, 13.195], [3.284, 7.019, 8.374], [5.412, 4.876, 8.245], [2.6, 2.557, 15.349], [0.492, 1.729, 9.754], [5.813, 4.791, 11.129], [1.871, 3.975, 6.929], [3.943, 2.946, 11.617], [6.883, 3.196, 5.965], [1.89, 6.041, 12.562], [2.998, 1.998, 12.514], [3.531, 8.483, 6.238], [3.175, 5.337, 13.156], [0.426, 2.668, 5.204], [4.126, 9.662, 11.932], [5.512, 3.273, 8.36], [0.095, 1.511, 8.192], [9.881, 6.328, 10.653], [8.092, 5.494, 12.005], [1.89, 5.88, 10.919], [0.315, 5.331, 12.902], [6.562, 4.777, 5.835], [5.347, 10.406, 11.123], [7.576, 10.413, 12.453], [8.577, 10.142, 9.25], [9.449, 0.382, 8.094], [4.343, 6.039, 6.159], [8.344, 2.953, 5.357], [6.696, 0.733, 11.327], [5.61, 2.626, 9.784], [6.218, 6.868, 12.66], [0.892, 5.282, 7.03], [4.426, 1.811, 6.118], [4.299, 2.592, 7.541], [5.72, 2.302, 5.27], [7.264, 1.782, 22.365], [0.06, 3.09, 18.61], [2.011, 0.638, 22.785], [9.119, 0.186, 17.246], [3.764, 1.789, 22.365], [5.452, 9.559, 19.113], [5.165, 0.179, 17.353], [2.009, 5.892, 22.793], [0.261, 3.042, 20.786], [9.012, 8.332, 22.734], [6.054, 4.763, 14.688], [2.166, 1.093, 15.797], [3.91, 2.919, 18.651], [5.516, 0.638, 22.788], [7.039, 4.181, 16.927], [5.409, 7.1, 18.409], [0.421, 1.179, 18.041], [7.254, 3.285, 18.686], [8.646, 2.065, 17.884], [0.259, 5.567, 20.978], [3.759, 7.042, 22.363], [1.859, 10.403, 17.379], [9.012, 9.7, 21.256], [6.084, 5.994, 16.842], [7.2, 8.335, 18.643], [5.422, 4.276, 19.11], [7.511, 5.899, 14.074], [8.79, 9.622, 18.981], [9.009, 5.89, 22.796], [0.261, 1.785, 22.366], [5.513, 9.703, 21.26], [5.808, 1.911, 18.171], [5.511, 5.894, 22.792], [2.131, 9.449, 19.143], [8.634, 4.06, 14.413], [2.063, 3.876, 18.937], [7.264, 0.317, 20.968], [5.511, 3.08, 22.74], [9.012, 3.077, 22.748], [2.011, 9.706, 21.256], [2.008, 8.333, 22.728], [0.26, 8.293, 20.776], [7.262, 7.039, 22.365], [0.26, 0.32, 20.97], [9.011, 4.449, 21.273], [7.271, 3.04, 20.787], [5.508, 8.334, 22.735], [9.251, 6.579, 14.839], [3.762, 8.294, 20.776], [3.354, 3.393, 16.617], [10.383, 4.785, 15.135], [8.352, 0.745, 15.419], [5.646, 0.809, 15.477], [3.638, 8.081, 18.709], [0.252, 4.341, 17.069], [7.266, 8.289, 20.778], [3.76, 5.566, 20.98], [3.437, 1.087, 18.172], [3.765, 0.32, 20.972], [5.511, 4.454, 21.27], [2.013, 3.08, 22.74], [2.39, 6.612, 18.429], [9.004, 4.232, 19.219], [3.663, 9.24, 16.978], [0.26, 7.041, 22.362], [7.769, 6.828, 17.58], [2.318, 5.32, 17.013], [9.01, 0.633, 22.786], [4.058, 6.088, 16.234], [7.263, 5.566, 20.979], [2.009, 4.453, 21.269], [3.763, 3.042, 20.783], [7.05, 9.628, 17.016], [7.047, 2.708, 15.263], [6.879, 9.7, 14.723], [6.428, 7.315, 15.222], [0.195, 9.513, 16.479], [1.391, 3.52, 14.889], [0.324, 8.105, 14.732], [1.275, 6.276, 15.62], [4.31, 6.88, 14.122], [3.5, 2.328, 14.01]]}, "structure_after_r2SCAN": {"cell_angstrom": [10.5, 10.5, 28.0], "elements": "O O O O O Si Si O Si Si Si Si O O O O O O Si O O O Si O Si Si O Si Si O O O O O O Si O O O O Si O O O O Si Si Si O O O Si Si Si O O O O O O O Si O O O Si O O Si Si O O Hf Hf O Hf Hf O Hf O O O O O Hf O O O O Hf O O Hf Hf Hf Hf Hf O Hf O O Hf Hf O O O O O O O O Hf O O Hf O Hf O O O O O Hf O O Hf O O O O O Hf O O O O Hf O Hf O O O Hf O O Dy Dy O O O Dy O Dy O", "tags": "1110001010101101001111000100110001011100111010110101001111011100011100002121211222111211111221211111222121112222222222212111111221222111211212221111111111", "positions_angstrom": [[7.407, 0.656, 9.88], [1.154, 8.017, 9.54], [9.785, 9.272, 13.154], [3.056, 2.138, 5.327], [9.836, 2.84, 7.619], [6.588, 8.017, 8.576], [9.463, 5.222, 11.622], [6.633, 6.939, 7.372], [2.751, 8.282, 9.39], [5.746, 5.693, 6.884], [5.377, 3.171, 11.267], [9.728, 3.36, 6.065], [9.341, 9.635, 10.541], [2.89, 0.446, 12.141], [7.892, 8.933, 8.422], [9.643, 1.257, 12.012], [4.562, 0.267, 6.494], [6.863, 2.815, 7.559], [6.454, 6.154, 11.263], [1.383, 2.607, 12.038], [6.456, 2.166, 11.998], [6.544, 7.157, 9.998], [1.737, 2.535, 6.16], [1.404, 1.349, 7.236], [3.181, 6.99, 6.74], [0.653, 6.526, 9.871], [0.522, 5.616, 8.569], [4.098, 9.515, 7.361], [9.161, 10.202, 12.074], [4.413, 9.076, 13.335], [2.936, 9.624, 8.512], [5.341, 8.984, 8.25], [10.031, 4.957, 6.19], [9.66, 3.717, 11.089], [1.696, 6.51, 6.338], [0.04, 2.332, 11.218], [3.423, 8.548, 10.854], [1.699, 7.468, 13.324], [3.284, 7.019, 8.374], [5.412, 4.876, 8.245], [2.039, 2.542, 15.372], [0.442, 1.789, 9.744], [5.72, 4.734, 11.085], [1.871, 3.975, 6.929], [3.933, 2.906, 11.828], [6.883, 3.196, 5.965], [1.611, 6.005, 12.627], [2.8, 2.027, 12.561], [3.531, 8.483, 6.238], [2.847, 5.201, 13.191], [0.426, 2.668, 5.204], [3.947, 9.712, 11.927], [5.512, 3.273, 8.36], [0.095, 1.511, 8.192], [9.689, 6.409, 10.549], [7.899, 5.586, 11.997], [1.665, 5.931, 10.982], [0.0, 5.422, 12.897], [6.562, 4.777, 5.835], [5.217, 10.42, 11.166], [7.511, 10.298, 12.385], [8.546, 10.164, 9.233], [9.449, 0.382, 8.094], [4.343, 6.039, 6.159], [8.344, 2.953, 5.357], [6.624, 0.664, 11.311], [5.448, 2.602, 9.775], [5.883, 6.835, 12.588], [0.892, 5.282, 7.03], [4.426, 1.811, 6.118], [4.299, 2.592, 7.541], [5.72, 2.302, 5.27], [6.612, 1.72, 22.413], [-0.479, 3.131, 18.633], [1.359, 0.576, 22.832], [8.479, 0.132, 17.239], [3.111, 1.727, 22.412], [4.804, 9.511, 19.158], [4.538, 0.181, 17.429], [1.356, 5.83, 22.84], [-0.392, 2.98, 20.834], [8.359, 8.27, 22.781], [5.615, 4.91, 14.761], [1.518, 1.116, 15.85], [3.28, 2.899, 18.742], [4.863, 0.576, 22.835], [6.282, 4.137, 17.031], [4.805, 7.113, 18.34], [-0.32, 1.208, 18.085], [6.587, 3.196, 18.735], [7.794, 2.058, 17.523], [-0.394, 5.505, 21.025], [3.106, 6.98, 22.41], [1.211, 10.434, 17.46], [8.359, 9.638, 21.303], [5.558, 6.002, 16.792], [6.578, 8.295, 18.68], [4.788, 4.234, 19.186], [7.105, 5.953, 14.081], [8.137, 9.62, 19.01], [8.356, 5.828, 22.843], [-0.392, 1.723, 22.413], [4.86, 9.641, 21.307], [5.127, 1.807, 18.446], [4.858, 5.832, 22.839], [1.485, 9.419, 19.178], [8.152, 4.12, 14.514], [1.427, 3.856, 19.03], [6.611, 0.255, 21.015], [4.858, 3.018, 22.787], [8.36, 3.015, 22.795], [1.358, 9.644, 21.304], [1.355, 8.271, 22.776], [-0.392, 8.231, 20.823], [6.609, 6.977, 22.412], [-0.392, 0.258, 21.017], [8.358, 4.387, 21.32], [6.618, 2.978, 20.834], [4.855, 8.272, 22.782], [8.856, 6.685, 14.758], [3.109, 8.232, 20.824], [2.743, 3.382, 16.671], [9.927, 4.825, 15.14], [7.844, 0.563, 15.328], [5.134, 0.896, 15.625], [3.041, 8.095, 18.75], [-0.271, 4.334, 17.053], [6.613, 8.227, 20.825], [3.108, 5.504, 21.027], [2.769, 1.097, 18.214], [3.112, 0.258, 21.019], [4.859, 4.392, 21.317], [1.36, 3.018, 22.787], [1.888, 6.556, 18.457], [8.375, 4.076, 19.235], [3.011, 9.275, 17.015], [-0.393, 6.979, 22.409], [7.213, 6.802, 17.618], [1.854, 5.34, 16.99], [8.357, 0.571, 22.833], [3.536, 6.119, 16.171], [6.61, 5.504, 21.026], [1.356, 4.391, 21.316], [3.11, 2.98, 20.83], [6.406, 9.595, 17.051], [6.736, 2.623, 15.48], [6.235, 9.694, 14.768], [6.0, 7.386, 15.194], [-0.394, 9.498, 16.541], [0.871, 3.512, 14.822], [-0.0, 8.156, 14.779], [0.801, 6.279, 15.639], [3.946, 6.831, 14.067], [3.05, 2.269, 14.127]]}, "notes_on_the_results": {"known_limit": "Where our DFT code holds a lanthanide's 4f shell in the core, it uses pslibrary's PAW files with an added f projector. That projector was set by agreement with VASP, so a repeat in VASP isn't wholly independent. "}, "run_times": ["melt and quench of 2 cells with the learned potential PET-MAD, 64 runs (154 atoms): 2,453 to 8,651 s each on 4 vCPUs (AMD EPYC, Intel Xeon).", "r²SCAN relaxation in our DFT code, 128 runs (154 atoms): 119 to 1,497 s each on 16 vCPUs (AMD EPYC, Intel Xeon).", "HSE06 single point in our DFT code, 4 runs (154 atoms): 420 to 805 s each on 16 vCPUs (AMD EPYC, Intel Xeon)."]}